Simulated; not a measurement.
{"what": "Modifying a surface, as before an etch: added O, on bare Nb(100)", "coverage": "4 O atoms in the cell, which is 4.6 per nm², or 1/2 for each (1×1) cell of the unreconstructed face", "series": "The coverage changes, through 1, 2, 4, 6, 8, 12, 16 and 24 in the cell.", "method": "Plane-wave PAW DFT in our DFT code, with a smooth cutoff centred on 570 eV, a shifted 4×4 mesh, a dipole correction, and Gaussian smearing of 0.2 eV, extrapolated to zero. Slabs and gases were relaxed in r²SCAN+rVV10. RPBE and rev-vdW-DF2 are single points on the r²SCAN+rVV10 structures and lattice, and of those only rev-vdW-DF2 has dispersion. The cell keeps the untreated lattice, so a modified layer can be strained. Energies have no zero-point, thermal or spin–orbit terms, and none is a barrier. Each slab's energy had a search for lower electronic states, spin-polarised ones included. Each gas is the lowest of a few shapes, in each functional's own lowest spin, which needn't be the measured ground state.", "starting_surface": "Nb₅₆, over 86.8 Å². The slab was cut from the bulk crystal, with 7 atomic layers. The lowest 2 are held at the bulk's places.", "search": "Basin hopping with short anneals, on the learned potentials PET-MAD-XS and PET-MAD-S (1.6), which have no spin, tried 7,957 structures, with the added atoms on the surface, in its bonds and beneath it. The lowest structures at a lower coverage (repeated at other sites) were also tried here, first on a learned potential. The surface's own atoms could move, but none was added or lost. A structure didn't count if a molecule had come off, if two like added atoms had bonded, if one lay among the held atoms, or if it stood over 6 Å above the starting top. DFT calculated 12 of them and relaxed 11, with PET-MAD-S choosing the optimiser's steps. 5 others went uncalculated, for want of time. The lowest in this cell needn't be the real surface's form, nor one that it can reach.", "known_errors": "This kind's check against measurements passed for structures, and missed for energies and levels. In r²SCAN+rVV10, 25 bond lengths of adatoms on metals, Si and Ge were off by a mean 1.3% (0.03 Å), and the commonest site was right in all 30 layers, though for I on Ni(100) the lowest structure was a rebuilt one, and not the measured overlayer. It overbound H, O, Cl and I on metals by a mean 12% of the bond to the free atom (0.41 eV in 14 cases, against a mark of 8%), and by 28% in the four with a halogen. On those 14, rev-vdW-DF2 erred by 12% and RPBE by 5%. They take the lowest calculated coverage, which can be below the measured one. In r²SCAN+rVV10, eight changes of a work function, ionisation energy or electron affinity were off by a mean 38% (0.51 eV, against a mark of 25%), and 11 of 12 measured signs were right. The largest error was 87% (2.6 eV), for O on diamond, where the search found a rebuilt layer that the real surface needn't have. Against nine measured enthalpies of reactions among main-group gases, the bare electronic energies were off by a mean 2% (0.16 eV) in r²SCAN+rVV10, 8% in RPBE, 5% in rev-vdW-DF2 and 2% in HSE06. Against four of tungsten's fluorides, which also lack spin–orbit coupling, r²SCAN+rVV10 overbound by a mean 7% (0.9 eV). Removal energies haven't been checked against measurements, and aren't etch rates. They can jump by several eV between coverages, with how well the hole heals. Of about 1,600 whose remaining atoms another calculation also reached, a fifth were over 10% lower with the rest in its lowest known form. RPBE's removal energies can be far below the others'. In one test each on Si, TiN and HfO₂, relaxing the slabs in RPBE at its own volume raised them by 1, 5 and 19% (up to 0.65 eV), which closed under a fifth of that difference. A second search, twice as hard and from another seed, ended over 0.05 eV a cell above or below the first in 3 of 78 plain overlayers, and in 33 of 76 rebuilt layers. Those 33 differed by a median 3% of the mean reaction energy (0.04 eV), and four by over 10%. On the same structures and one k-point, VASP differed from our DFT code by a mean 0.7% in both 173 reaction energies (0.01 eV) and 100 removal energies (0.03 eV).", "doubts": ["Some of these results are doubtful; see the notes after them."], "lowest_structure_in_r²SCAN+rVV10": "The added atoms lie on the surface, and break none of its back bonds.", "reaction_energies_eV (negative is downhill)": [{"reaction": "1/2 O₂(g) → O(surface)", "mean_from_the_starting_surface": {"r²SCAN+rVV10": -5.43, "RPBE": -4.6, "rev-vdW-DF2": -5.19}, "methods_on_its_sign": "they agree", "mean_from_2_to_4_in_the_cell": {"r²SCAN+rVV10": -5.45, "RPBE": -4.59, "rev-vdW-DF2": -5.23}}, {"reaction": "O(g) → O(surface)", "mean_from_the_starting_surface": {"r²SCAN+rVV10": -8.26, "RPBE": -7.5, "rev-vdW-DF2": -8.27}, "methods_on_its_sign": "they agree"}, {"reaction": "H₂O(g) → O(surface) + H₂(g)", "mean_from_the_starting_surface": {"r²SCAN+rVV10": -2.94, "RPBE": -2.24, "rev-vdW-DF2": -2.77}, "methods_on_its_sign": "they agree"}], "taking_off_an_atom": {"about": "The energy to take one atom of the surface into the gas, alone or with ligands from within 5 Å. PET-MAD-S ranked up to 12 unlike atoms that have enough within that reach, mostly with only their own and the nearest others, and DFT relaxed what the easiest of those left behind. That had no further search, so each value is an upper bound on its reaction's energy in this cell. A lone atom was taken from a modified site. Bonds and moves are net changes, since a like atom can drop into the hole. Only these products were tried.", "from_this_surface": [{"leaves_as": "Nb(g)", "its_unpaired_electrons_in_r²SCAN+rVV10": 5, "energy_eV": {"r²SCAN+rVV10": 7.17, "RPBE": 6.53, "rev-vdW-DF2": 7.72}, "methods_on_the_sign": "they agree", "bonds_cut": {"Nb–Nb": 5, "Nb–O": 1}, "atoms_tried": 8, "largest_move_of_the_rest_Å": 0.18}, {"leaves_as": "NbO₂(g)", "its_unpaired_electrons_in_r²SCAN+rVV10": 1, "energy_eV": {"r²SCAN+rVV10": 9.49, "RPBE": 7.11, "rev-vdW-DF2": 8.86}, "methods_on_the_sign": "they agree", "bonds_cut": {"Nb–Nb": 4, "Nb–O": 6}, "its_ligands": "It had 2 of its 2 ligands already.", "atoms_tried": 12, "largest_move_of_the_rest_Å": 0.23, "doubts": ["Some of these results are doubtful; see the notes after them."], "with_the_rest_in_its_lowest_known_form": {"about": "Another calculation reached a lower structure of the remaining atoms, by taking Nb off the surface with added O (2 in the cell). Getting there from this one may take several hops, which weren't calculated.", "energy_eV": {"r²SCAN+rVV10": 9.16, "RPBE": 6.62, "rev-vdW-DF2": 8.53}, "doubts": ["Some of these results are doubtful; see the notes after them."], "notes_on_the_results": {"doubts": ["It's magnetic in r²SCAN+rVV10 (1.1 μB over all atoms) but hardly or not at all in RPBE, so that may be r²SCAN's known excess of magnetism."]}}, "notes_on_the_results": {"doubts": ["It's magnetic in r²SCAN+rVV10 (2.0 μB over all atoms) but hardly or not at all in RPBE, so that may be r²SCAN's known excess of magnetism."]}}], "from_the_starting_surface": [{"leaves_as": "Nb(g)", "its_unpaired_electrons_in_r²SCAN+rVV10": 5, "energy_eV": {"r²SCAN+rVV10": 7.13, "RPBE": 6.56, "rev-vdW-DF2": 7.65}, "methods_on_the_sign": "they agree", "bonds_cut": {"Nb–Nb": 4}, "atoms_tried": 3, "largest_move_of_the_rest_Å": 0.21, "doubts": ["Some of these results are doubtful; see the notes after them."], "notes_on_the_results": {"doubts": ["It's magnetic in r²SCAN+rVV10 (2.5 μB over all atoms) but hardly or not at all in RPBE, so that may be r²SCAN's known excess of magnetism."]}}]}, "the_modified_layer": {"about": "All in r²SCAN+rVV10, as means over each group. For the surface's own atoms, two numbers are the values before and after the modification. Bonds are judged by distance. A back bond joins two of the starting surface's atoms, other than H and terminal groups, and counts as broken once it's 25% longer or another atom has gone into it. ICOHP (more negative for a stronger covalent bond, and not a bond energy) and the bond order ICOBI come from our DFT code's own, still provisional projection, and compare only between bonds of the same elements. Bader's charges are left out where their basins are in doubt. Löwdin's depend on the projection, and show only trends.", "added_atoms": [{"atoms": "3 O, bonded to 4 Nb", "height_over_those_Å": 0.9, "Bader_charge_e": -1.32, "Löwdin_charge_e": -0.67, "O–Nb": {"length_Å": 2.144, "range_Å": [2.03, 2.32], "ICOHP_eV": -3.44, "ICOBI": 0.45}}, {"atoms": "1 O, bonded to 5 Nb", "height_over_those_Å": 0.89, "Bader_charge_e": -1.35, "Löwdin_charge_e": -0.67, "O–Nb": {"length_Å": 2.2, "range_Å": [2.15, 2.3], "ICOHP_eV": -2.79, "ICOBI": 0.35}}], "lowest_and_highest_added_atom_over_the_starting_top_Å": [0.17, 0.71], "mean_distance_to_the_nearest_like_added_atom_Å": {"O": 4.03}, "the_surface's_atoms": [{"atoms": "9 Nb, bonded to 1 O of the added atoms", "rise_Å": 0.01, "Bader_charge_e": [-0.04, 0.23], "change_of_Löwdin_charge_e": 0.16, "back_bonds_an_atom": {"before": 6.7, "kept": 6.7, "new": {"Nb": 0.2}}, "kept_back_bonds": {"to": "Nb", "length_Å": [2.803, 2.853], "ICOHP_eV": [-2.04, -1.84], "ICOBI": [0.566, 0.511]}}, {"atoms": "4 Nb, bonded to 2 O of the added atoms", "rise_Å": 0.19, "Bader_charge_e": [-0.1, 0.59], "change_of_Löwdin_charge_e": 0.35, "back_bonds_an_atom": {"before": 4.5, "kept": 4.5, "new": {"Nb": 1.5}}, "kept_back_bonds": {"to": "Nb", "length_Å": [2.784, 2.915], "ICOHP_eV": [-2.15, -1.59], "ICOBI": [0.635, 0.479]}}], "broken_back_bonds_in_the_cell": 0, "the_cell's_net_and_summed_absolute_moments_μB": {"before": [0.0, 4.4], "after": [0.0, 2.1], "note": "1.8 of that last sum lies on the held atoms at the slab's back, and not in the modified layer."}}, "levels_eV": {"work_function_before_and_after": {"r²SCAN+rVV10": [3.66, 3.29], "RPBE": [3.42, 3.09], "rev-vdW-DF2": [3.86, 3.57]}, "its_change": {"r²SCAN+rVV10": -0.37, "RPBE": -0.34, "rev-vdW-DF2": -0.3}}, "other_structures": {"others_that_r²SCAN+rVV10_relaxed_to_within_0.01_to_0.2_eV_a_cell": 1, "some_with_other_sites_or_bonds (which needn't be the next lowest)": [{"r²SCAN+rVV10_energy_above_this_one_eV_a_cell": 0.33, "added_atoms": "4 O bonded to 4 Nb. Broken bonds of the surface's own: 0."}, {"r²SCAN+rVV10_energy_above_this_one_eV_a_cell": 0.4, "added_atoms": "2 O bonded to 3 Nb; 2 O bonded to 5 Nb. Broken bonds of the surface's own: 0."}]}, "structure": {"about": "Relaxed in r²SCAN+rVV10, in Cartesian Å, and without its 32 deepest atoms.", "cell": [[9.317, 0.0, 0.0], [0.0, 9.317, 0.0], [0.0, 0.0, 29.0]], "added": ["O 7.10 2.83 12.42", "O 1.83 6.87 12.42", "O 7.09 6.89 12.34", "O 3.47 1.19 11.87"], "others": ["Nb 5.10 2.40 11.93", "Nb 2.27 8.88 11.93", "Nb 7.08 4.80 11.87", "Nb 9.18 6.90 11.87", "Nb 9.13 2.40 11.75", "Nb 2.26 4.84 11.75", "Nb 7.06 9.01 11.74", "Nb 4.97 6.93 11.74", "Nb 2.37 2.29 10.43", "Nb 4.65 0.01 10.37", "Nb 4.68 4.63 10.31", "Nb 0.03 9.30 10.31", "Nb 0.02 4.64 10.22", "Nb 7.03 2.30 10.16", "Nb 2.37 6.95 10.16", "Nb 7.00 6.98 10.05", "Nb 4.66 2.32 8.68", "Nb 2.34 9.31 8.68", "Nb 2.36 4.66 8.62", "Nb 0.01 2.30 8.62", "Nb 6.99 4.65 8.56", "Nb 0.01 6.99 8.56", "Nb 7.00 9.30 8.53", "Nb 4.68 6.98 8.53"]}, "notes_on_the_results": {"doubts": ["It's magnetic in r²SCAN+rVV10 (2.1 μB over all atoms) but hardly or not at all in RPBE, so that may be r²SCAN's known excess of magnetism.", "Of the starting surface: It's magnetic in r²SCAN+rVV10 (4.4 μB over all atoms) but hardly or not at all in RPBE, so that may be r²SCAN's known excess of magnetism."]}, "run_times": ["r²SCAN+rVV10 relaxation of the starting surface in our DFT code, with other functionals' single points (56 atoms): 2,202 s on 32 vCPUs (AMD EPYC).", "r²SCAN+rVV10 relaxations of a gas in our DFT code, with other functionals' single points, 6 runs (1 to 3 atoms): 29 to 966 s each on 8 vCPUs (AMD EPYC, Intel Xeon).", "relaxations with the treatment undone, on the learned potential PET-MAD-S (1.6): 39 s on 32 vCPUs (AMD EPYC 9755).", "r²SCAN+rVV10 relaxations of the surfaces that products leave behind, in our DFT code, with other functionals' single points, 2 runs (55 to 59 atoms): 3,825 to 12,751 s each on 32 vCPUs (Intel Xeon 6975P-C).", "basin hopping on the learned potentials PET-MAD-XS and PET-MAD-S (1.6), 2 runs (60 atoms): 423 to 466 s each on 16 vCPUs (AMD EPYC, Intel Xeon).", "r²SCAN+rVV10 relaxations of a coverage's candidates in our DFT code, with other functionals' single points, 2 runs (60 atoms): 13,048 to 17,656 s each on 32 vCPUs (AMD EPYC, AMD EPYC 9755).", "relaxations with a learned potential, and not DFT (60 atoms): 1 s on one shared H100."]}